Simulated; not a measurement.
{"step": "AlClF2* → AlF2* + Cl*", "face": "Ni₂Al₃(10-11)", "about": "Part of a network of reactions for the thermal atomic layer deposition of Ni2Al3 on itself. The slab was cut from the crystal at rev-vdW-DF2's lattice (a = 4.023, c = 4.895 Å), and is 8.5 Å thick, with its lowest 56% of atoms held and Al outermost. In rev-vdW-DF2 it had the lowest surface energy of 27 endings of 9 low-index faces that aren't polar, each in its smallest cell, at chemical potentials midway between those of the film's equilibria with its two neighbouring solids. In rev-vdW-DF2's tests of this slab with Cl, CO and an adatom, a finer k-mesh than the energies' moved an energy of adsorption by up to 0.01 eV (0.9%), a wider cell (where the site was the same) by 0.01 eV (0.9%), and more held layers by 0.04 eV (2.9%), where the percentages are of those energies' mean size.", "method": "Plane-wave PAW DFT in our DFT code. rev-vdW-DF2 made the structures and vibrations, from starts that learned potentials proposed, and r²SCAN+rVV10, optB88-vdW and RPBE are single points on those structures. optB88-vdW is close kin to rev-vdW-DF2, so their agreement shows little, and RPBE has no dispersion, so it binds large fragments too weakly. A star marks what is adsorbed. Each fragment is alone in its cell on a clean face, where a film that grows is crowded and rough. Energies are electronic, with no zero-point energy unless they say so. The slab is Al60Ni30, with its lowest 50 atoms held, in a cell of 1.21 nm² by 25 Å, with a dipole correction. Its k-mesh is 2×2 shifted for structures and 3×3 for energies, which are extrapolated from a Gaussian smearing of 0.2 eV. Each energy had a search for lower electronic states. rev-vdW-DF2's also tested for a magnet, and the other methods have spin only where it found one. Wavenumbers are with the slab held still, so by the reduced mass the stretch of a bond to one of its atoms is too low, by up to about half where that atom is much the lighter. Reactants and products are each at their lowest found, and apart, from runs that aren't among those timed here. Free molecules and solids were relaxed in rev-vdW-DF2 too, in cells and meshes of their own, and each method has one cutoff for them and the slab. Atoms count as bonded within 1.22 times the sum of their covalent radii plus 0.1 Å, and hollows of different stacking aren't told apart.", "search": "The learned potential PET-MAD began 18 scans and 40 guesses with the bonds half made, and refined the lowest, which it also tried at 24 other places. Another learned potential climbed from 32 copies of the lowest tops. DFT tried 3 of the lowest paths, and a lower one may exist. Moves between sites and conformers are taken to be faster than the step. One calculator jumped between all these structures, which is the likely cause of any warning on its trajectory's energy.", "known_errors": ["Against 15 barriers of small molecules on Ru, Rh, Ir and NiAl, derived from measurements (three are those of functionals that match molecular beams, one of them RPBE), the mean absolute error was 0.41 eV (46% of the mean size) in rev-vdW-DF2, 0.50 (55%) in r²SCAN+rVV10, 0.35 (39%) in optB88-vdW and 0.16 (18%) in RPBE. On average rev-vdW-DF2 put the 7 from the gas 0.56 eV (77%) too low, the 5 splittings on the surface 0.29 eV (31%) too low and the 3 recombinations 0.28 eV (22%) too high. In rev-vdW-DF2, 29 differences between them of over 0.2 eV (0.87 on average) were 58% off, and 86% had the right sign. So rev-vdW-DF2 missed our pass mark (0.2 eV and 25%, with differences under 50% off and 85% right in sign). RPBE met it. Trends between faces are barely tested. No measured case had a halogen, a precursor or a large ligand, or was on Mo or a silicide.", "In all 26 whole reactions that were checked against tabulated enthalpies (of metal halides, carbonyls and RuO₄), all four methods put the way from the gaseous precursor to the film too far uphill, by a mean 1.6 to 1.9 eV a molecule (47% to 57% of the mean size). Their spread doesn't show this error, and how it's shared among the steps is unknown.", "A random 162 steps were searched again on PET-MAD alone, about three times as hard and from another seed. In rev-vdW-DF2 its top was over 0.1 eV lower (about 14% of a typical barrier) in 24, and that much higher in 11. Only 10 of the lower ones were converged saddles that lead to the products, and those were at most 0.5 eV lower.", "As a test of the program alone, VASP made r²SCAN+rVV10 single points on the same structures for 1099 steps of smaller fragments without spin. Its barriers differed from our DFT code's by a mean 0.004 eV (0.6% of their mean size), and by at most 0.03."], "outcome": "The top is a saddle that was converged on DFT's forces, with a negative curvature along its mode. DFT relaxations from its two sides gave the structures before and after it. Those could stop at 0.05 eV/Å, so either may be a shelf and no true minimum.", "top_above_the_reactants_eV": {"rev-vdW-DF2": 0.43, "r²SCAN+rVV10": 0.56, "optB88-vdW": 0.46, "RPBE": 0.44, "range": "0.13 eV, 28% of their mean size (0.13 eV without RPBE)"}, "top_above_the_free_molecule_eV": {"rev-vdW-DF2": -2.14, "r²SCAN+rVV10": -2.25, "optB88-vdW": -2.23, "RPBE": -1.57, "range": "0.68 eV, 33% of their mean size (0.11 eV without RPBE)", "signs": "agree"}, "reaction_energy_eV": {"rev-vdW-DF2": 0.17, "r²SCAN+rVV10": 0.29, "optB88-vdW": 0.22, "RPBE": 0.14, "range": "0.15 eV, 73% of their mean size (0.12 eV without RPBE)", "signs": "agree"}, "rates": {"about": "By transition-state theory, at kT/h over the highest in free energy of the top and the two sides, with no tunnelling, diffusion or count of equivalent paths. Where two fragments meet, a constant is per site, and is to be multiplied by both coverages. The adsorbate's atoms vibrate harmonically on a rigid slab, with imaginary modes and those under 50 cm⁻¹ raised to that, which understates the entropy of what is loosely bound.", "°C": [200, 300, 400], "forward": {"rev-vdW-DF2_zero_point_change_to_the_top_eV": -0.02, "rev-vdW-DF2_prefactor_over_the_top_at_300_°C_per_s": "1.6e+13", "log10_rate_constant_per_s": {"rev-vdW-DF2": [8.7, 9.5, 10.1], "r²SCAN+rVV10": [7.4, 8.4, 9.2], "optB88-vdW": [8.5, 9.3, 9.9], "RPBE": [8.7, 9.5, 10.1], "range": [1.3, 1.1, 0.9], "range_without_RPBE": [1.3, 1.1, 0.9]}}, "backward": {"rev-vdW-DF2_zero_point_change_to_the_top_eV": 0.0, "rev-vdW-DF2_prefactor_over_the_top_at_300_°C_per_s": "4.4e+12", "log10_rate_constant_per_s": {"rev-vdW-DF2": [9.9, 10.4, 10.7], "r²SCAN+rVV10": [9.8, 10.3, 10.7], "optB88-vdW": [10.1, 10.6, 10.9], "RPBE": [9.5, 10.0, 10.4], "range": [0.6, 0.6, 0.5], "range_without_RPBE": [0.3, 0.3, 0.2]}}, "from_the_gas": {"about": "Of an ideal gas that is trapped at every collision, and then either leaves or takes this step, on 15 sites a nm².", "collisions_per_site_and_s_at_10_Pa": [8100.0, 7300.0, 6800.0], "log10_chance_per_collision": {"rev-vdW-DF2": [0.0, 0.0, 0.0], "r²SCAN+rVV10": [0.0, 0.0, 0.0], "optB88-vdW": [0.0, 0.0, 0.0], "RPBE": [0.0, 0.0, 0.0], "range": [0.0, 0.0, 0.0], "range_without_RPBE": [0.0, 0.0, 0.0]}}}, "in_rev-vdW-DF2": {"apart": {"AlClF2*": "Al to 3 Al; F to 1 Al (×2)", "AlF2*": "Al to 3 Al; F to 1 Al", "Cl*": "Cl to 2 Al"}, "along_the_path": {"before": {"eV_against_the_top_on_the_structures_mesh": -0.4, "parting_Al1–Cl2_Å": 2.35, "bonded": "Al to 2 Al; Cl to 1 Al; F to 1 Al"}, "top": {"eV_against_the_top_on_the_structures_mesh": 0.0, "parting_Al1–Cl2_Å": 3.69, "bonded": "Al to 3 Al; Cl to 1 Al; F to 1 Al"}, "after": {"eV_against_the_top_on_the_structures_mesh": -0.03, "parting_Al1–Cl2_Å": 4.31, "bonded": "Al to 4 Al; Cl to 1 Al; F to 1 Al"}}, "at_the_top": {"bonds_to_the_slab_Å": {"Al1–Al(s)": [2.53, 3.0, 3.11], "Cl2–Al(s)": [2.2], "F4–Al(s)": [1.88]}, "own_bonds_Å": {"Al1–F3": 1.66, "Al1–F4": 1.84}, "bader_charge_e": -1.6, "bader_charges_e": {"Al1": 1.09, "Cl2": -0.84, "F3": -0.88, "F4": -0.97}, "work_function_eV": {"clean": 3.87, "with_it": 4.87}, "largest_move_of_a_slab_atom_Å": 0.39, "wavenumbers_cm-1": "51i 53 69 77 90 144 152 205 280 363 450 811", "structure_Å": "Al1 0.00 0.00 2.24; Cl2 -3.68 0.14 2.41; F3 0.37 0.16 3.85; F4 -0.12 -1.81 1.94; Al(s) 1.73 1.18 0.08; Al(s) -0.41 -2.26 0.14; Al(s) -0.95 0.78 0.02; Al(s) -3.78 -0.16 0.24"}}, "notes": ["No barrier was sought between the gas and its adsorbed state."], "run_times": ["a search for a fragment's poses with the learned potential PET-MAD (94 atoms): 458 s on 16 vCPUs (Intel Xeon).", "a search for a step's saddles with the learned potential PET-MAD (94 atoms): 843 s on 16 vCPUs (AMD EPYC).", "rev-vdW-DF2 search for a saddle and its ends in our DFT code, with the learned potential PET-MAD choosing the steps (94 atoms): 957 s on 16 vCPUs (Intel Xeon).", "rev-vdW-DF2 relaxation of a slab in our DFT code (90 atoms): 31 s on 16 vCPUs (AMD EPYC).", "rev-vdW-DF2 single point on a slab in our DFT code, with a search for lower electronic states, 3 runs (90 to 94 atoms): 43 to 650 s each on 16 vCPUs (AMD EPYC, Intel Xeon).", "r²SCAN+rVV10 single point on a slab in our DFT code, with a search for lower electronic states, 2 runs (90 to 94 atoms): 135 to 470 s each on 16 vCPUs (AMD EPYC, Intel Xeon).", "optB88-vdW single point on a slab in our DFT code, with a search for lower electronic states, 2 runs (90 to 94 atoms): 32 to 69 s each on 16 vCPUs (AMD EPYC, Intel Xeon).", "RPBE single point on a slab in our DFT code, with a search for lower electronic states, 2 runs (90 to 94 atoms): 42 to 140 s each on 16 vCPUs (AMD EPYC, Intel Xeon).", "searches for saddles and their ends with a learned potential, and not DFT (94 atoms): 17 s on one shared H100.", "rev-vdW-DF2 force constants of an adsorbate by finite differences in our DFT code (94 atoms): 2,093 s on 16 vCPUs (Intel Xeon)."]}